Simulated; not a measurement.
{"formula": "Cs3PbIn3Br8", "space_group": "R-3m", "property": "relaxed structure and formation energy", "method": {"name": "r²SCAN+rVV10", "program": "dft"}, "notes": ["A learned potential took the relaxation's first steps, and DFT finished it. No distortion of lower symmetry was looked for, except any that an order of spins or orbitals brings, so the crystal may be unstable against one.", "The values with spin–orbit coupling rest on a further run, with no atom moved. All the others leave it out. In our tests on four compounds of Pb, formation energies lay 0.12 eV per atom below measured enthalpies on average without the coupling, and 0.03 below with it.", "The hull is built from a list of measured and predicted phases of these elements, in the same method. Most of those were relaxed by a learned potential and then loosely by DFT, which in a few left the potential's cell as it was.", "Without spin–orbit coupling, which lowers free atoms of Tl, Pb, Bi and Po, the cohesive energy is too high.", "A label such as Br1 counts that element's sites, in the structure's order.", "The formation energy is relative to bcc Cs, fcc Pb, fcc In and solid Br₂.", "Our list of phases has no other structure of this formula, so none was compared.", "Without spin–orbit coupling, the gap in r²SCAN+rVV10 of a halide of Tl or Pb is typically about 10% too narrow.", "With spin–orbit coupling a gap in r²SCAN+rVV10 is usually too narrow, so it needn't be nearer the real one than the gap without."], "values": {"formation_energy_eV_per_atom": -1.264, "energy_above_hull_meV_per_atom": 89, "cohesive_energy_eV_per_atom": 2.95, "band_gap_eV": 2.68, "gap_is_direct": false, "least_direct_gap_eV": 2.81, "density_g_per_cm3": 4.12, "volume_Å3_per_atom": 42.75, "magnetic_order": "none", "formation_energy_with_spin_orbit_eV_per_atom": -1.241, "band_gap_with_spin_orbit_eV": 2.45, "least_direct_gap_with_spin_orbit_eV": 2.57, "dimensions_of_bonding": 3, "is_polar": false, "nearest_neighbours_Å": {"Pb–Br": 3.05, "In–Br": 3.3, "Cs–Br": 3.56}, "neighbours": {"Cs": "6 Br (2 at 3.56 and 4 at 3.57 Å) [CsBr₆ octahedron, angles 75 to 105°]", "Pb": "6 Br at 3.05 Å [PbBr₆ octahedron]", "In": "6 Br (2 at 3.30 and 4 at 3.33 Å) [InBr₆ octahedron, angles 80 to 100°]", "Br1": "3 In at 3.30 Å and 3 Cs at 3.56 Å", "Br2": "1 Pb at 3.05 Å, 2 In at 3.33 Å and 2 Cs at 3.57 Å"}, "lowest_mixture_of_other_formulas": [{"formula": "Cs3InBr6", "space_group": "P4_2/m", "share_of_atoms": 0.444, "formation_energy_eV_per_atom": -1.702, "structure_is_by_analogy": true}, {"formula": "CsPb2Br5", "space_group": "I4/mcm", "share_of_atoms": 0.267, "formation_energy_eV_per_atom": -1.345, "structure_is_from": "the Materials Project"}, {"formula": "Cs3In2Br9", "space_group": "P6_3/mmc", "share_of_atoms": 0.156, "formation_energy_eV_per_atom": -1.537, "structure_is_from": "Alexandria"}, {"formula": "In", "share_of_atoms": 0.133}], "energy_above_that_mixture_meV_per_atom": 89}, "structure": {"cell": {"a": 9.425, "c": 25.006}, "sites": [["Cs", "9d", 0.5, 0, 0.5], ["Pb", "3a", 0, 0, 0], ["In", "9e", 0.5, 0, 0], ["Br", "6c", 0, 0, 0.2584], ["Br", "18h", 0.1534, 0.8466, 0.0696]], "relaxed_in": "r²SCAN+rVV10", "before_relaxation": {"source": "a calculated one from the Alexandria database", "space_group": "R-3m", "cell": {"a": 9.693, "c": 25.139}, "sites": [["Cs", "9d", 0.5, 0, 0.5], ["Pb", "3a", 0, 0, 0], ["In", "9e", 0.5, 0, 0], ["Br", "6c", 0, 0, 0.2586], ["Br", "18h", 0.1521, 0.8479, 0.0692]]}}, "notes_on_the_results": {"notes": ["Through its 6 Br, Pb shares edges with 6 In. Through its 6 Br, In shares edges with 2 Pb and 4 In. That count leaves out Cs.", "No moments survive from a start with parallel spins.", "The band gap is indirect, from the zone-boundary point k = (0.5, 0, 0.5) to the zone-boundary point k = (0, 0, 1.5). The least direct gap lies at the zone-boundary point k = (0, 0, 1.5). Here k is in the reciprocal axes of the conventional cell."], "on_the_method": {"known_error": "On compounds with a large volume per atom in our tests, it missed measured formation enthalpies by 0.06 eV per atom and volumes by 1.7% on average. Its competing phases and elements may have used any of our builds. Put on one zero, their energies agreed within 0.13 meV per atom in nine of ten, but about one magnetic run in fifty ended in another state."}}, "run_times": {"relaxation_and_ground_state": ["The learned potential PET-MAD, first guess at the structure, which DFT may not use (15 atoms): 8 s on 4 vCPUs (AMD EPYC).", "r²SCAN+rVV10 single point, 2 runs (15 atoms, 16 k-points): 9 s and 32 s (spin-polarised) on 4 vCPUs (Intel Xeon).", "r²SCAN+rVV10 relaxation, 2 runs (15 atoms): 9 s (4×4×4 k-mesh, 2 steps) and 11 s (16 k-points, 6 steps) on 16 vCPUs (Intel Xeon).", "r²SCAN+rVV10 single point with band energies, 2 runs (15 atoms, 16 k-points): 9 s (bands at 26 k-points) and 11 s (bands at 16 k-points) on 16 vCPUs (Intel Xeon).", "r²SCAN+rVV10+SOC single point with band energies, 2 runs (15 atoms, 16 k-points): 17 s (bands at 9 k-points) and 19 s (with a search for the band edges over many further k-points) on 16 vCPUs (Intel Xeon).", "Together these used 24 vCPU-minutes."]}}